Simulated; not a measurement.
{"step": "CH2* → CH* + H*", "face": "D0₂₃-ZrAl₃(110)", "about": "Part of a network of reactions for the thermal atomic layer deposition of ZrAl3 on itself. The slab was cut from the crystal at rev-vdW-DF2's lattice (a = 4.007, c = 17.296 Å), and is 8.6 Å thick, with its lowest 57% of atoms held and Al outermost. In rev-vdW-DF2 it had the lowest surface energy of 26 endings of 5 low-index faces that aren't polar, each in its smallest cell, at chemical potentials midway between those of the film's equilibria with its two neighbouring solids. In rev-vdW-DF2's tests of this slab with Cl, CO and an adatom, a finer k-mesh than the energies' moved an energy of adsorption by up to 0.03 eV (1.9%), a wider cell (where the site was the same) by 0.01 eV (0.7%), and more held layers by 0.05 eV (3.6%), where the percentages are of those energies' mean size. The film is taken to be this form of the crystal, though it may grow in another, or be amorphous.", "method": "Plane-wave PAW DFT in our DFT code. rev-vdW-DF2 made the structures and vibrations, from starts that learned potentials proposed, and r²SCAN+rVV10, optB88-vdW and RPBE are single points on those structures. optB88-vdW is close kin to rev-vdW-DF2, so their agreement shows little, and RPBE has no dispersion, so it binds large fragments too weakly. A star marks what is adsorbed. Each fragment is alone in its cell on a clean face, where a film that grows is crowded and rough. Energies are electronic, with no zero-point energy unless they say so. The slab is Al66Zr18, with its lowest 48 atoms held, in a cell of 1.47 nm² by 22.5 Å, with a dipole correction. Its k-mesh is 2×2 shifted for structures and 3×3 shifted for energies, which are extrapolated from a Gaussian smearing of 0.2 eV. Each energy had a search for lower electronic states. rev-vdW-DF2's also tested for a magnet, and the other methods have spin only where it found one. Wavenumbers are with the slab held still, so by the reduced mass the stretch of a bond to one of its atoms is too low, by up to about half where that atom is much the lighter. Reactants and products are each at their lowest found, and apart, from runs that aren't among those timed here. Atoms count as bonded within 1.22 times the sum of their covalent radii plus 0.1 Å, and hollows of different stacking aren't told apart.", "search": "The learned potential PET-MAD began 18 scans and 40 guesses with the bonds half made, and refined the lowest, which it also tried at 24 other places. Another learned potential climbed from 32 copies of the lowest tops. DFT tried 2 of the lowest paths, and a lower one may exist. Moves between sites and conformers are taken to be faster than the step. One calculator jumped between all these structures, which is the likely cause of any warning on its trajectory's energy.", "known_errors": ["Against 15 barriers of small molecules on Ru, Rh, Ir and NiAl, derived from measurements (three are those of functionals that match molecular beams, one of them RPBE), the mean absolute error was 0.41 eV (46% of the mean size) in rev-vdW-DF2, 0.50 (55%) in r²SCAN+rVV10, 0.35 (39%) in optB88-vdW and 0.16 (18%) in RPBE. On average rev-vdW-DF2 put the 7 from the gas 0.56 eV (77%) too low, the 5 splittings on the surface 0.29 eV (31%) too low and the 3 recombinations 0.28 eV (22%) too high. In rev-vdW-DF2, 29 differences between them of over 0.2 eV (0.87 on average) were 58% off, and 86% had the right sign. So rev-vdW-DF2 missed our pass mark (0.2 eV and 25%, with differences under 50% off and 85% right in sign). RPBE met it. Trends between faces are barely tested. No measured case had a halogen, a precursor or a large ligand, or was on Mo or a silicide.", "A random 162 steps were searched again on PET-MAD alone, about three times as hard and from another seed. In rev-vdW-DF2 its top was over 0.1 eV lower (about 14% of a typical barrier) in 24, and that much higher in 11. Only 10 of the lower ones were converged saddles that lead to the products, and those were at most 0.5 eV lower.", "As a test of the program alone, VASP made r²SCAN+rVV10 single points on the same structures for 1099 steps of smaller fragments without spin. Its barriers differed from our DFT code's by a mean 0.004 eV (0.6% of their mean size), and by at most 0.03."], "outcome": "The top is a saddle that was converged on DFT's forces, with a negative curvature along its mode. DFT relaxations from its two sides gave the structures before and after it. Those could stop at 0.05 eV/Å, so either may be a shelf and no true minimum.", "top_above_the_reactants_eV": {"rev-vdW-DF2": 1.18, "r²SCAN+rVV10": 1.28, "optB88-vdW": 1.22, "RPBE": 1.36, "range": "0.18 eV, 14% of their mean size (0.10 eV without RPBE)"}, "reaction_energy_eV": {"rev-vdW-DF2": 0.4, "r²SCAN+rVV10": 0.32, "optB88-vdW": 0.4, "RPBE": 0.58, "range": "0.26 eV, 61% of their mean size (0.08 eV without RPBE)", "signs": "agree"}, "rates": {"about": "By transition-state theory, at kT/h over the highest in free energy of the top and the two sides, with no tunnelling, diffusion or count of equivalent paths. Where two fragments meet, a constant is per site, and is to be multiplied by both coverages. The adsorbate's atoms vibrate harmonically on a rigid slab, with imaginary modes and those under 50 cm⁻¹ raised to that, which understates the entropy of what is loosely bound.", "°C": [200, 300, 400], "forward": {"rev-vdW-DF2_zero_point_change_to_the_top_eV": -0.17, "rev-vdW-DF2_prefactor_over_the_top_at_300_°C_per_s": "7.3e+12", "log10_rate_constant_per_s": {"rev-vdW-DF2": [2.0, 4.0, 5.3], "r²SCAN+rVV10": [0.9, 3.1, 4.6], "optB88-vdW": [1.6, 3.6, 5.0], "RPBE": [0.1, 2.4, 4.0], "range": [1.9, 1.6, 1.3], "range_without_RPBE": [1.1, 0.9, 0.7]}}, "backward": {"rev-vdW-DF2_zero_point_change_to_the_top_eV": -0.02, "rev-vdW-DF2_prefactor_over_the_top_at_300_°C_per_s": "5.2e+12", "log10_rate_constant_per_s": {"rev-vdW-DF2": [4.7, 6.1, 7.1], "r²SCAN+rVV10": [2.7, 4.5, 5.7], "optB88-vdW": [4.2, 5.7, 6.8], "RPBE": [4.6, 6.1, 7.1], "range": [2.0, 1.6, 1.4], "range_without_RPBE": [2.0, 1.6, 1.4]}}}, "in_rev-vdW-DF2": {"apart": {"CH2*": "C to 2 Al", "CH*": "C to 2 Al and 2 Zr", "H*": "H to 2 Al"}, "along_the_path": {"before": {"eV_against_the_top_on_the_structures_mesh": -0.82, "parting_C1–H2_Å": 1.1, "bonded": "C to 2 Al and 1 Zr"}, "top": {"eV_against_the_top_on_the_structures_mesh": 0.0, "parting_C1–H2_Å": 1.75, "bonded": "C to 2 Al and 1 Zr; H to 1 Zr"}, "after": {"eV_against_the_top_on_the_structures_mesh": -0.22, "parting_C1–H2_Å": 2.51, "bonded": "C to 2 Al and 1 Zr; H to 2 Al and 1 Zr"}}, "at_the_top": {"bonds_to_the_slab_Å": {"C1–Al(s)": [1.95, 1.96], "C1–Zr(s)": [2.45], "H2–Zr(s)": [1.97]}, "own_bonds_Å": {"C1–H3": 1.1}, "bader_charge_e": -2.09, "bader_charges_e": {"C1": -1.7, "H2": -0.43, "H3": 0.04}, "work_function_eV": {"clean": 4.21, "with_it": 4.2}, "d_band_centre_of_the_bonded_atoms_when_clean_eV": 1.24, "largest_move_of_a_slab_atom_Å": 0.25, "wavenumbers_cm-1": "952i 290 420 481 573 666 797 1419 3004", "structure_Å": "C1 0.00 0.00 0.61; H2 -1.48 0.93 0.51; H3 -0.12 0.15 1.69; Zr(s) -0.98 1.01 -1.39; Al(s) 1.71 0.57 -0.16; Al(s) -0.47 -1.73 -0.16"}}, "run_times": ["a search for a fragment's poses with the learned potential PET-MAD (87 atoms): 141 s on 16 vCPUs (Intel Xeon).", "a search for a step's saddles with the learned potential PET-MAD (87 atoms): 435 s on 16 vCPUs (AMD EPYC).", "rev-vdW-DF2 search for a saddle and its ends in our DFT code, with the learned potential PET-MAD choosing the steps (87 atoms): 529 s on 16 vCPUs (AMD EPYC).", "rev-vdW-DF2 relaxation of a slab in our DFT code (84 atoms): 34 s on 16 vCPUs (Intel Xeon).", "rev-vdW-DF2 single point on a slab in our DFT code, with a search for lower electronic states, 3 runs (84 to 87 atoms): 20 to 526 s each on 16 vCPUs (AMD EPYC, Intel Xeon).", "r²SCAN+rVV10 single point on a slab in our DFT code, with a search for lower electronic states, 2 runs (84 to 87 atoms): 74 to 222 s each on 16 vCPUs (AMD EPYC, Intel Xeon).", "optB88-vdW single point on a slab in our DFT code, with a search for lower electronic states, 2 runs (84 to 87 atoms): 35 to 95 s each on 16 vCPUs (AMD EPYC, Intel Xeon).", "RPBE single point on a slab in our DFT code, with a search for lower electronic states, 2 runs (84 to 87 atoms): 25 to 64 s each on 16 vCPUs (AMD EPYC, Intel Xeon).", "searches for saddles and their ends with a learned potential, and not DFT (87 atoms): 16 s on one shared H100.", "rev-vdW-DF2 force constants of an adsorbate by finite differences in our DFT code (87 atoms): 155 s on 16 vCPUs (AMD EPYC)."]}